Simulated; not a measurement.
{"formula": "Y5Ga2Bi2", "space_group": "Cmce", "property": "magnetic ground state among collinear orders", "method": {"name": "r²SCAN+rVV10", "program": "dft", "known_error": "On metals with no moment on V to Ni or in an f shell in our tests, it told rightly whether a magnet has a net moment or is an antiferromagnet in 4 of 7, gave moments to 7 of 18 that have no magnetic order, and made weak magnets' moments several times too large. Its competing phases and elements may have used any of our builds. Put on one zero, their energies agreed within 0.13 meV per atom in nine of ten, but about one magnetic run in fifty ended in another state."}, "notes": ["The moments are spins alone, and a site's is that within a sphere whose radius is about 0.4 of its atom's shortest bond.", "A label such as Y1 counts that element's sites, in the structure's order.", "The values with spin–orbit coupling rest on a further run, with no atom moved and the spins started along c. All the others leave it out.", "The polarisation is averaged over about 0.1 eV."], "caution": "Some of these results are doubtful; see the notes after them.", "values": {"magnetic_order": "ferromagnetic", "kind_of_order_is_decided_in_this_method": false, "net_moment_μB_per_formula_unit": 0.98, "magnetisation_T": 0.046, "site_moments_μB": {"Y1": 0.15, "Y2": 0.08}, "spin_polarisation_at_fermi_level_percent": 79, "with_spin_orbit": {"net_spin_moment_μB_per_formula_unit": 0.99}, "without_it_on_the_same_k_points": {"net_spin_moment_μB_per_formula_unit": 0.98}, "list_of_orders": [{"order": "parallel spins", "energy_meV_per_magnetic_atom": 0}, {"order": "no moments", "energy_meV_per_magnetic_atom": 10.6}]}, "structure": {"cell": {"a": 15.442, "b": 7.972, "c": 7.979}, "sites": [["Y", "4a", 0, 0, 0], ["Y", "16g", 0.1265, 0.1688, 0.3319], ["Ga", "8f", 0, 0.1253, 0.6243], ["Bi", "8d", 0.207, 0, 0]], "relaxed_in": "r²SCAN+rVV10", "starting_structure": "a calculated one from the Alexandria database"}, "ground_state": {"method": "r²SCAN+rVV10", "program": "dft", "energy_above_hull_meV_per_atom": 0}, "notes_on_the_results": {"notes": ["By their coarse meshes of k-points, the list's energies can be several meV off.", "The magnetic order is undecided, since a rougher run with opposed spins, which are slight within the atomic spheres, ended near or below parallel spins and wasn't followed up. The values are for the lowest of the other states. DFT often gives a metal weak moments that the real one lacks, so this one's may not be real.", "No state is clearly lower than this one, of those found from eight collinear starts. The list's distances and energies, per Y, are from rougher runs with fewer k-points, on the structure relaxed from parallel spins. With the two compared states relaxed and with the full k-points, the best other state lies 10.3 meV per Y higher. One rougher run, whose opposed spins are slight within the atomic spheres, ended 0.5 meV per Y above parallel spins, and isn't counted among the other states. So parallel spins may lead by less or not at all.", "The minority spin has a gap of 0.35 eV, with the Fermi level within 0.05 eV of its upper edge."]}}